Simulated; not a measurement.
{"formula": "RbOsIrP2", "space_group": "I-4m2", "property": "Mössbauer parameters", "of": {"nucleus": "189Os"}, "method": {"name": "r²SCAN", "program": "dft", "known_error": "These runs use's own PAW data, which differ from the ground state's."}, "notes": ["The parameters are for atoms at rest. Velocities are for the γ ray of 36.2 keV. The coupling is eQVzz, for the ground level's tabulated quadrupole moment Q of +860 mb (Stone, IAEA, INDC(NDS)-0833, 2021).", "The isomer shift is against a source of ¹⁸⁹Ir, from the density at the nucleus by a straight line that is fitted to the measured shifts of 5 sites. So few sites, none of them in an alloy, make the known error itself unsure, and three of them are complex ions, which we calculated in salts of our own choice. We haven't compared this nucleus's calculated couplings with measured ones.", "Spin–orbit coupling is left out, which can move the gradients at and beside Os and Ir. In our tests it moved some heavy elements' by next to nothing, and Bi's in Bi₂Se₃ by over half."], "structure": {"cell": {"a": 3.973, "c": 13.63}, "sites": [["Rb", "2a", 0, 0, 0], ["Os", "2c", 0, 0.5, 0.25], ["Ir", "2d", 0, 0.5, 0.75], ["P", "4e", 0, 0, 0.3398]], "relaxed_in": "r²SCAN", "starting_structure": "a calculated one from the Open Quantum Materials Database"}, "values": {"sites": {"Os": {"isomer_shift_mm_per_s": 0.43, "quadrupole_coupling_mm_per_s": 13.0, "Vzz_1e21_V_per_m2": 18.3, "asymmetry": 0, "Vzz_axis": "along c"}}}, "ground_state": {"method": "r²SCAN", "program": "dft", "energy_above_hull_meV_per_atom": 0, "magnetic_order": "none"}, "notes_on_the_results": {"notes": ["By Löwdin's projections in the DFT code, Os's d orbitals hold 7.25 electrons, and dxy + dx²−y² − (dxz + dyz)/2 − dz² is −0.37, with z along the axis of Vzz. These counts move charge from anions to cations, so they compare only between sites with like neighbours, and to about 0.03 electron. A positive imbalance makes Vzz more positive, but uneven p orbitals, which aren't counted, often outweigh it."]}, "run_times": {"this_property": ["r²SCAN single point with electric field gradients (5 atoms, 3,888 k-points): 55 s on 4 vCPUs (Intel Xeon).", "r²SCAN single point with electric field gradients on a coarser k-mesh as a check (5 atoms, 1,728 k-points): 44 s on 4 vCPUs (Intel Xeon).", "r²SCAN single point (5 atoms, 800 k-points): 29 s on 4 vCPUs (Intel Xeon).", "Together these used 8.5 vCPU-minutes."]}}